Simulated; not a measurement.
{"formula": "Sc4AgGa2Al", "space_group": "R-3m", "property": "plasma frequency and Fermi velocity", "method": {"name": "r²SCAN", "program": "The DFT code and BoltzTraP2 26.3.1", "known_error": "In our tests on 28 metals, its plasma frequencies missed the measured ones by 13% in the median and were mostly too high, most of all in the magnets Fe and FeSn, at 1.7 and 2.6 times the measured."}, "notes": ["BoltzTraP2 interpolated the bands from 2480 irreducible k-points. The sums over the Fermi surface are at 300 K, without spin–orbit coupling. The plasma frequency is Drude's, unscreened. All electrons are taken to have one mean free path λ, which isn't calculated. Correlations that make electrons heavier are left out."], "structure": {"cell": {"a": 4.765, "c": 23.43}, "sites": [["Sc", "6c", 0, 0, 0.1246], ["Sc", "6c", 0, 0, 0.375], ["Ag", "3a", 0, 0, 0], ["Ga", "6c", 0, 0, 0.2515], ["Al", "3b", 0, 0, 0.5]], "relaxed_in": "r²SCAN", "starting_structure": "a calculated one from the Alexandria database"}, "values": {"plasma_frequency_eV": 2.97, "rms_fermi_velocity_1e5_m_per_s": 3.05, "resistivity_times_mean_free_path_1e-16_ohm_m2": 18.9, "lowest_plasma_frequency_eV": 2.88, "highest_plasma_frequency_eV": 3.15, "resistivity_times_mean_free_path_along_best_axis_1e-16_ohm_m2": 17.4, "resistivity_times_mean_free_path_along_worst_axis_1e-16_ohm_m2": 19.7}, "ground_state": {"method": "r²SCAN", "program": "dft", "energy_above_hull_meV_per_atom": 52, "magnetic_order": "none"}, "notes_on_the_results": {"notes": ["The plasma frequency is 2.88 eV in the ab plane and 3.15 along c, with a root mean square of 2.97. On their own k-mesh, these sums have 0.70 states per eV and atom at the Fermi level.", "The resistivity times λ is 19.7 × 10⁻¹⁶ Ω m² in the ab plane and 17.4 along c, with a harmonic mean of 18.9."]}, "run_times": {"this_property": ["r²SCAN single point with band energies, 2 runs (8 atoms, 256 k-points): 14 s (bands at 58 k-points) and 18 s (bands at 144 k-points) on 4 vCPUs (AMD EPYC).", "r²SCAN single point with band energies, 8 runs (8 atoms, 256 k-points): from 9 s (bands at 396 k-points) to 20 s (bands at 1,030 k-points) on 16 vCPUs (AMD EPYC), summing to 1.8 min.", "BoltzTraP2, band interpolation and Boltzmann transport, 5 runs (8 atoms, 6 bands): from 3 s (58 irreducible k-points) to 36 s (2,480 irreducible k-points) on 4 vCPUs (AMD EPYC), summing to 53 s.", "Together these used 34 vCPU-minutes."]}}